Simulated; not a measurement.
{"formula": "Sb2S3", "space_group": "Pnma", "property": "the band gap in the modified Becke–Johnson potential, a semilocal stand-in for a hybrid", "method": {"name": "the mBJ potential, starting from the crystal as relaxed in r²SCAN+rVV10", "program": "VASP 6.6.1", "run_in": "mBJ", "in_general": "Tran and Blaha's potential (2009) is made for gaps. It is self-consistent on the ground state's structure and magnetic order, without spin–orbit coupling. In our tests against measured gaps, it erred by 0.2 eV without bias for 29 common s–p semiconductors, where r²SCAN was 0.55 too low. mBJ averaged 0.7 too low for wide-gap insulators, 0.4 for empty d shells and 1.3 for copper(I). Open d shells can be far off. VASP gives the potential and its levels, and our own scripts find the band edges.", "caveats": ["The authors of mBJ fitted its two parameters to the measured band gaps of 23 solids, and this crystal may have been among them."]}, "values": {"band_gap_in_mBJ_in_eV": 1.66, "excess_of_the_least_direct_gap_over_the_band_gap_in_mBJ_in_eV": 0.15}, "structure": {"cell": {"a": 11.479, "b": 3.842, "c": 11.214}, "sites": [["Sb", "4c", 0.0289, 0.25, 0.1732], ["Sb", "4c", 0.3526, 0.25, 0.965], ["S", "4c", 0.0496, 0.25, 0.6223], ["S", "4c", 0.2046, 0.25, 0.3091], ["S", "4c", 0.376, 0.25, 0.5608]], "relaxed_in": "r²SCAN+rVV10", "starting_structure": "a measured one from the Crystallography Open Database"}, "notes_on_the_results": {"notes": ["Band gap in mBJ, by VASP, on the structure that r²SCAN+rVV10 gave: 1.66 eV, indirect, from Γ to the zone-boundary point k = (0, 0, 0.5). At their nearest, the two edges' k-points lie 0.28 Å⁻¹ apart. The least direct gap is 1.81 eV, at the zone-boundary point k = (0, 0, 0.5). Here k is in the reciprocal axes of the conventional cell.", "The potential's strength c, which follows from the cell's mean of |∇ρ|/ρ, is 1.23. Becke and Johnson's own potential has c = 1.", "Band gap in r²SCAN+rVV10 itself, by our DFT code in the ground state: 1.47 eV, indirect, from Γ to the zone-boundary point k = (0, 0, 0.5)."]}, "run_times": {"this_calculation": ["VASP, mBJ ground state and band-edge search (20 atoms, 20 k-points): 8.4 min on 16 vCPUs (AMD EPYC)."]}}